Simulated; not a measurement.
{"formula": "Ag2MgInF7", "space_group": "Imma", "property": "refractive index and optical absorption", "method": {"name": "r²SCAN by independent particles, moved to HSE06's gap, without excitons, local fields, phonons or spin–orbit coupling", "program": "dft", "known_error": "In our tests on 54 crystals with direct gaps over 1.2 eV, it missed the refractive index measured below the gap by 3% on average, while Abbe numbers were about a quarter too high, and absorption near the edge was often only half the measured."}, "notes": ["The onsets share the error of HSE06's gap. In our tests on 80 compounds of Cu or Ag, HSE06 missed the measured gap by 0.35 eV on average, and was usually too narrow.", "The remaining notes are on the crystal's structure and ground state.", "r²SCAN puts Cu's and Ag's filled d levels too high, so such a compound's gap is typically 1 to 2 eV too narrow, and can close."], "caution": "Some of these results are doubtful; see the notes after them.", "values": {"refractive_index_at_long_wavelengths": 1.55, "electronic_permittivity": 2.39, "refractive_index_at_589_nm": 1.56, "birefringence_at_long_wavelengths": 0.007, "birefringence_at_589_nm": 0.007, "abbe_number": 54, "onset_of_direct_absorption_at_1_per_μm_eV": 4.35, "onset_above_band_gap_eV": 0.91, "onset_of_direct_absorption_at_10_per_μm_eV": 6.9, "direct_absorption_at_589_nm_per_μm": 0, "efficiency_of_an_ideal_solar_cell_0.5_μm_thick_by_direct_absorption_percent": 0.2}, "structure": {"cell": {"a": 7.466, "b": 10.582, "c": 7.803}, "sites": [["Ag", "4a", 0, 0, 0], ["Ag", "4c", 0.25, 0.25, 0.25], ["Mg", "4d", 0.25, 0.25, 0.75], ["In", "4b", 0, 0, 0.5], ["F", "4e", 0, 0.25, 0.8153], ["F", "8h", 0, 0.1012, 0.269], ["F", "16j", 0.2073, 0.1191, 0.5709]], "relaxed_in": "r²SCAN", "starting_structure": "a calculated one from the Materials Cloud three-dimensional crystals database, as copied in the data set Massive Atomic Diversity"}, "ground_state": {"method": "r²SCAN", "program": "dft", "energy_above_hull_meV_per_atom": 9, "magnetic_order": "none"}, "notes_on_the_results": {"notes": ["Every transition is moved up by 1.56 eV, which makes the least direct gap 3.47 eV, as in HSE06. The band gap in HSE06 is 3.44 eV, and without phonons nothing is absorbed between the two.", "The transition across r²SCAN's least direct gap, at Γ, is forbidden or nearly so: its Kane energy 2|p|²/m is under 0.01 eV. No transition at that point up to 3.0 eV higher has a mean Kane energy of 1 eV.", "Direct absorption that is under 1 per μm, but can still matter in a thick piece, begins at the least direct gap of 3.47 eV.", "Some polarisation reaches 1 per μm at 4.26 eV, and at 4.41 eV all of them do, a spread of 0.14 eV. By axis, it is first reached at 4.41 eV along a, 4.40 eV along b and 4.26 eV along c.", "Spin–orbit coupling, which is left out, narrows the band gap by 0.06 eV, and may move the onsets by as much."]}, "run_times": {"this_property": ["HSE06 single point with band energies (22 atoms, 3×3×3 k-mesh, bands at 1 k-point): 27 s on 16 vCPUs (AMD EPYC).", "r²SCAN single point with independent-particle optics, 2 runs (22 atoms, 72 k-points): 19 s (1 k-point for the optics, 32 empty bands) and 4.3 min (67 empty bands) on 4 vCPUs (AMD EPYC).", "Together these used 26 vCPU-minutes."]}}